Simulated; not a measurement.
{"formula": "Eu2VMoO8", "space_group": "I-4", "property": "band gap", "method": {"name": "HSE06, without phonons or spin–orbit coupling", "program": "dft", "known_error": "In our tests HSE06 and r²SCAN disagreed on which magnets are half-metals, as on Co₂MnSi and Co₂FeSi, and we have no test of one spin's gap against measurement."}, "notes": ["HSE06 exaggerates a metal's splitting of the spins, and can make a half-metal of one that really has no such gap, or no moments.", "The calculation keeps the crystal's symmetry, so it could miss a gap that needs orbitals or charges to order, or atoms to pair.", "The remaining notes are on the crystal's structure and ground state.", "r²SCAN can make the volume of a compound of divalent Eu 5% too small. It also binds trivalent Eu too weakly, by about 0.6 eV for each Eu atom beyond its usual error, in our test against measurement.", "r²SCAN can choose the wrong magnetic order in a metal."], "caution": "The crystal's structure or ground state is in some doubt; see the notes after the results.", "values": {"band_gap_eV": 0.0, "gap_of_one_spin_eV": 4.61}, "structure": {"cell": {"a": 5.228, "c": 11.598}, "sites": [["Eu", "2a", 0, 0, 0], ["Eu", "2c", 0, 0.5, 0.25], ["V", "2b", 0, 0, 0.5], ["Mo", "2d", 0, 0.5, 0.75], ["O", "8g", 0.1393, 0.2476, 0.8308], ["O", "8g", 0.1443, 0.7653, 0.4179]], "relaxed_in": "r²SCAN", "starting_structure": "a guess, made by putting other elements into another crystal's structure, and relaxing or resizing it with learned potentials"}, "ground_state": {"method": "r²SCAN", "program": "dft", "energy_above_hull_meV_per_atom": 0, "band_gap_eV": 0.0, "magnetic_order": "ferromagnetic", "kind_of_order_is_decided_in_this_method": false}, "notes_on_the_results": {"notes": ["It is a half-metal in HSE06: the minority spin has a gap of 4.61 eV, with the Fermi level about 3.4 eV above the gap's lower edge.", "In r²SCAN it is a half-metal too.", "The remaining notes are on the crystal's structure and ground state.", "Its Eu has a moment of about 6 μB, which marks it as trivalent, or nearly so. The real trivalent ion has no moment in its ground state, since its orbital moment, which is left out here, cancels its spin. r²SCAN also puts its one empty majority-spin 4f level at or just above the Fermi level, which closes any real gap or makes it far too narrow.", "The magnetic order is undecided, since the lowest states are too close to rank with confidence.", "The ground state's Fermi level lies about 0.1 eV above a gap of about 0.4 eV, with 1 electron between them for every 12 atoms, and less than 0.1 eV below a gap of about 1.0 eV, with 1 hole between them for every 12 atoms. r²SCAN puts europium's filled 4f states too high, which often closes a gap, and then makes its magnetic order unreliable. In that functional the crystal's electrons nearly fill whole bands, so the real one may well be a semiconductor."]}, "run_times": {"this_property": ["HSE06 single point with band energies, 2 runs (12 atoms, 5×5×5 k-mesh, bands at 8 k-points, spin-polarised): 9.4 to 11 min each on 16 vCPUs (AMD EPYC).", "PBEsol+U single point, 2 runs (12 atoms, 16 k-points, spin-polarised): 13 to 15 s each on 4 vCPUs (AMD EPYC).", "PBEsol+U search for the lowest filling of the orbitals (12 atoms, 16 k-points, spin-polarised, light settings): 67 s on 4 vCPUs (AMD EPYC).", "Together these used 5.5 vCPU-hours."]}}